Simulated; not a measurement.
{"formula": "Sc6Ag5Au", "space_group": "Cmmm", "property": "Mössbauer parameters", "of": {"nucleus": "197Au"}, "method": {"name": "r²SCAN", "program": "dft", "known_error": "Those of linear gold(I) were 11 to 38% too small, and those of square-planar gold(III) up to 1.9 mm/s off, most of all where the measured one is near zero."}, "notes": ["Spin–orbit coupling is left out, which can move the gradients at and beside Au. In our tests it moved some heavy elements' by next to nothing, and Bi's in Bi₂Se₃ by over half.", "The line was fitted to shifts from −1.47 to +2.45 mm/s, so one outside that range may be further off."], "values": {"sites": {"Au": {"isomer_shift_mm_per_s": null, "quadrupole_splitting_mm_per_s": -0.14, "Vzz_1e21_V_per_m2": -1.25, "asymmetry": 0.49, "Vzz_axis": "along a"}}}, "structure": {"cell": {"a": 4.82, "b": 14.474, "c": 6.812}, "sites": [["Sc", "4k", 0, 0, 0.2544], ["Sc", "8n", 0, 0.3351, 0.2504], ["Ag", "2b", 0.5, 0, 0], ["Ag", "4i", 0, 0.1656, 0], ["Ag", "4j", 0, 0.1715, 0.5], ["Au", "2c", 0.5, 0, 0.5]], "relaxed_in": "r²SCAN", "starting_structure": "a calculated one from the Alexandria database"}, "ground_state": {"method": "r²SCAN", "program": "dft", "energy_above_hull_meV_per_atom": 12, "magnetic_order": "none"}, "notes_on_the_results": {"notes": ["The parameters are for atoms at rest. Velocities are for the γ ray of 77.3 keV. The splitting has the sign of eQVzz, for the ground level's tabulated quadrupole moment Q of +547 mb (Stone, IAEA, INDC(NDS)-0833, 2021).", "At Au the isomer shift comes out as +5.92 mm/s.", "At Au, a coarser mesh of k-points changes the quadrupole splitting by 0.03 mm/s.", "By Löwdin's projections in the DFT code, Au's d orbitals hold 9.58 electrons, and dxy + dx²−y² − (dxz + dyz)/2 − dz² is 0.00, with z along the axis of Vzz. These counts move charge from anions to cations, so they compare only between sites with like neighbours, and to about 0.03 electron. A positive imbalance makes Vzz more positive, but uneven p orbitals, which aren't counted, often outweigh it.", "The isomer shift is against a source in Pt, from the density at the nucleus by a straight line that is fitted to the measured shifts of 12 sites. It misses those by nearly a fifth of their range, so the shift isn't given as a value."]}, "run_times": {"this_property": ["r²SCAN single point with electric field gradients (12 atoms, 900 k-points): 77 s on 4 vCPUs (Intel Xeon).", "r²SCAN single point with electric field gradients on a coarser k-mesh as a check (12 atoms, 420 k-points): 60 s on 4 vCPUs (Intel Xeon).", "r²SCAN single point (12 atoms, 420 k-points): 16 s on 16 vCPUs (AMD EPYC).", "Together these used 13 vCPU-minutes."]}}